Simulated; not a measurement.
{"material": "amorphous Al₆₁Hf₃₃Ti₆ oxide", "family": "amorphous high-κ oxides", "design": {"base": "Al", "second": "Ti", "second_percent": 6, "third": "Hf", "third_percent": 33, "fourth": null, "fourth_percent": 0, "nitrogen": 0}, "nominal_atomic_percent": {"Al": 22.63, "Hf": 12.24, "O": 62.89, "Ti": 2.23}, "method": "One cell of this glass, which learned potentials quenched from the melt and DFT then relaxed. One cell's values scatter about the glass's. Springs kept the hot anions from pairing. So fast a quench leaves more disorder than a real glass has, and the composition may really crystallise or unmix. VASP then calculated the cells in r²SCAN+rVV10 at one k-point, without spin. A cell counts as relaxed if no force is over 0.15 eV/Å. A learned potential proposes how the ions follow a strain or a field, and directions in which it slides are pinned. That can leave one cell's modulus a fifth too high. The moduli are Voigt's averages, an upper bound. Neighbours are counted within 1.32 times the cation's usual distance to its three nearest anions, and their means are over the cations. The mean bond length averages each kind of bond's median. The formation energy is from the elements' crystals and molecules, whose runs had their own cutoff and k-meshes, with no correction. The electrons' responses are plain r²SCAN's. The spectrum is of independent electrons on a finer mesh, with the empty bands raised by HSE06's shift. Tauc's line is fitted where α is 30,000 to 200,000 per cm, and no gap is given where it ends well below the cells' lowest transitions. The index is at 633 nm, from ε∞ in a finite field, with that spectrum's dispersion.", "check_against_measurements": {"summary": "Against measurements on dense films and bulk glasses of oxides and oxynitrides, this method's mean error, and its root-mean-square error in a change, were: density 1% low and 5% (45 cases); Young's modulus 18% low and 21% (29 cases); index 1% high and 3% (34 cases); dielectric constant κ 3% low and 37% (76 cases); Tauc gap 13% low and 23% (31 cases, and 1 with no value). Over amorphous materials of all sorts, they were 1% high and 2% for 50 bond lengths, and 1% high and 13% for 53 coordination numbers. No formation energy or thermal conductivity was compared.", "properties": {"density": {"bar": "met", "least_change_taken_as_resolved": "12%"}, "Young's modulus": {"bar": "missed, with an error in a change of 21% (23% among films), against a bar of 11% and 64% for predicting no change", "least_change_taken_as_resolved": "26%"}, "refractive index": {"bar": "missed, with an error in a change of 4.1% among films, against a bar of 3.5% and 19% for predicting no change", "least_change_taken_as_resolved": "7%"}, "dielectric constant κ": {"bar": "missed, with an error in a change of 37% (45% among films), against a bar of 15% and 90% for predicting no change", "least_change_taken_as_resolved": "57%"}, "Tauc gap": {"bar": "missed, with an error in a change of 23%, against a bar of 9% and 39% for predicting no change", "least_change_taken_as_resolved": "26%"}, "mean bond length": {"bar": "missed, with an error in a change of 2.7% among films, against a bar of 2% and 22% for predicting no change", "least_change_taken_as_resolved": "4%"}, "mean coordination number": {"bar": "missed, with an error in a change of 13% (15% among films), against a bar of 10% and 69% for predicting no change", "least_change_taken_as_resolved": "17%"}}}, "atoms_in_the_cell": {"Al": 22, "Hf": 12, "O": 63, "Ti": 3}, "density_g_per_cm3": 5.603, "youngs_modulus_gpa": 150.276, "mean_coordination": 5.162, "mean_bond_length_angstrom": 1.94, "formation_energy_ev_per_atom": -3.4, "static_dielectric_constant": 13.023, "refractive_index": 1.887, "tauc_gap_ev": 3.961, "bulk_modulus_gpa": 126.624, "shear_modulus_gpa": 57.701, "electronic_dielectric_constant": 3.47, "hse06_gap_between_levels_at_gamma_ev": 4.523, "failures": [], "structure_from_the_learned_potential": {"cubic_cell_side_angstrom": 10.49, "positions_angstrom": {"Al": [[3.168, 1.773, 10.243], [3.518, 8.911, 9.388], [8.069, 9.017, 7.402], [0.588, 9.495, 7.947], [4.239, 4.776, 0.254], [8.669, 5.956, 7.822], [3.064, 7.479, 1.726], [7.216, 7.914, 3.061], [1.038, 6.688, 7.06], [7.004, 0.984, 5.863], [0.281, 1.625, 8.909], [6.338, 3.373, 7.62], [9.742, 4.066, 0.675], [3.135, 1.591, 2.91], [9.889, 6.173, 3.274], [1.62, 8.493, 4.346], [9.105, 3.38, 6.468], [4.87, 9.959, 1.114], [10.059, 8.968, 2.324], [9.027, 9.937, 10.286], [8.561, 3.011, 3.548], [4.536, 8.116, 7.136]], "Hf": [[10.207, 0.7, 5.507], [6.447, 2.736, 0.61], [0.027, 6.933, 10.383], [6.875, 6.152, 5.376], [7.472, 0.373, 2.552], [5.897, 0.304, 8.759], [4.325, 3.052, 5.425], [0.295, 1.571, 1.868], [7.076, 5.855, 0.205], [2.824, 0.539, 6.593], [1.294, 4.115, 8.431], [4.754, 9.606, 4.108]], "O": [[2.98, 4.846, 9.497], [9.764, 3.352, 2.32], [5.151, 8.936, 8.581], [7.995, 4.008, 0.197], [8.519, 6.505, 9.454], [7.801, 9.63, 9.095], [4.041, 8.441, 0.583], [4.748, 4.06, 7.274], [8.252, 6.591, 3.908], [0.733, 10.208, 2.38], [9.515, 8.512, 0.694], [6.9, 7.092, 1.581], [6.755, 10.109, 6.916], [0.821, 0.799, 7.242], [6.076, 7.812, 4.468], [9.626, 9.521, 6.74], [3.596, 5.741, 1.714], [5.245, 6.574, 6.737], [4.442, 2.955, 0.088], [9.126, 1.269, 3.755], [0.306, 7.728, 3.335], [5.389, 5.604, 9.572], [7.93, 7.281, 6.896], [8.538, 1.599, 6.419], [6.46, 0.318, 4.358], [7.697, 4.514, 7.357], [10.228, 5.45, 7.188], [2.008, 2.259, 9.017], [1.437, 10.189, 5.007], [4.051, 0.207, 10.08], [1.501, 7.719, 5.852], [5.679, 4.823, 4.439], [1.583, 2.321, 3.482], [2.533, 2.691, 6.213], [4.384, 2.884, 3.052], [6.611, 2.298, 8.994], [0.433, 7.719, 8.452], [4.477, 1.071, 7.592], [3.177, 4.539, 4.44], [8.495, 9.171, 3.125], [2.258, 5.353, 7.154], [1.62, 7.484, 0.785], [3.995, 0.138, 2.472], [0.478, 5.096, 4.129], [7.187, 2.437, 2.502], [9.655, 5.812, 1.513], [3.138, 8.229, 3.365], [2.296, 1.722, 1.262], [2.37, 9.69, 8.234], [3.988, 9.262, 5.955], [10.42, 10.429, 9.365], [10.395, 2.428, 0.051], [8.93, 0.563, 1.135], [0.039, 2.772, 5.509], [6.04, 9.296, 2.383], [3.362, 7.37, 8.332], [3.847, 1.069, 4.763], [6.184, 2.485, 6.08], [6.271, 0.631, 0.654], [10.086, 3.026, 8.031], [0.319, 4.95, 9.947], [8.316, 4.045, 4.932], [5.748, 4.549, 1.409]], "Ti": [[3.988, 5.622, 8.058], [1.42, 3.711, 4.686], [4.518, 4.681, 3.06]]}}, "structure_relaxed_by_dft": {"cubic_cell_side_angstrom": 10.483, "positions_angstrom": {"Al": [[3.163, 1.765, 10.247], [3.51, 8.895, 9.397], [8.05, 9.01, 7.402], [0.586, 9.47, 7.919], [4.215, 4.762, 0.244], [8.661, 5.953, 7.822], [3.065, 7.47, 1.718], [7.22, 7.914, 3.071], [1.011, 6.668, 7.02], [6.985, 0.99, 5.871], [0.272, 1.614, 8.91], [6.319, 3.379, 7.627], [9.746, 4.066, 0.66], [3.131, 1.58, 2.932], [9.897, 6.17, 3.268], [1.627, 8.499, 4.329], [9.104, 3.386, 6.472], [4.871, 9.947, 1.128], [10.055, 8.968, 2.318], [9.022, 9.918, 10.277], [8.565, 3.025, 3.555], [4.557, 8.114, 7.135]], "Hf": [[10.205, 0.693, 5.49], [6.449, 2.743, 0.62], [0.034, 6.914, 10.369], [6.903, 6.117, 5.366], [7.467, 0.382, 2.551], [5.887, 0.314, 8.783], [4.323, 3.06, 5.425], [0.292, 1.576, 1.882], [7.048, 5.86, 0.2], [2.821, 0.55, 6.614], [1.312, 4.083, 8.384], [4.768, 9.588, 4.119]], "O": [[2.964, 4.826, 9.47], [9.767, 3.368, 2.32], [5.143, 8.941, 8.583], [7.991, 4.025, 0.213], [8.507, 6.499, 9.454], [7.784, 9.614, 9.097], [4.069, 8.422, 0.593], [4.73, 4.056, 7.27], [8.262, 6.588, 3.898], [0.738, 10.206, 2.383], [9.521, 8.498, 0.692], [6.909, 7.076, 1.597], [6.739, 10.11, 6.923], [0.816, 0.799, 7.225], [6.083, 7.798, 4.471], [9.604, 9.519, 6.722], [3.58, 5.73, 1.704], [5.251, 6.562, 6.733], [4.438, 2.948, 0.085], [9.148, 1.278, 3.725], [0.319, 7.727, 3.319], [5.362, 5.598, 9.555], [7.923, 7.276, 6.892], [8.532, 1.604, 6.388], [6.466, 0.323, 4.363], [7.677, 4.519, 7.356], [10.2, 5.423, 7.152], [2.007, 2.227, 9.009], [1.457, 10.194, 4.993], [4.043, 0.198, 10.09], [1.474, 7.744, 5.848], [5.659, 4.811, 4.449], [1.583, 2.314, 3.509], [2.515, 2.72, 6.235], [4.385, 2.876, 3.041], [6.611, 2.306, 8.996], [0.413, 7.692, 8.422], [4.473, 1.093, 7.602], [3.165, 4.525, 4.417], [8.499, 9.171, 3.13], [2.25, 5.361, 7.127], [1.645, 7.498, 0.737], [4.0, 0.131, 2.493], [0.471, 5.11, 4.161], [7.196, 2.448, 2.509], [9.697, 5.807, 1.507], [3.144, 8.209, 3.363], [2.296, 1.723, 1.278], [2.363, 9.679, 8.24], [3.995, 9.264, 5.963], [10.401, 10.406, 9.337], [10.386, 2.419, 0.054], [8.924, 0.558, 1.127], [0.021, 2.771, 5.491], [6.049, 9.287, 2.385], [3.372, 7.365, 8.321], [3.85, 1.088, 4.78], [6.176, 2.493, 6.088], [6.259, 0.638, 0.661], [10.072, 3.006, 8.022], [0.31, 4.934, 9.902], [8.297, 4.074, 4.939], [5.731, 4.552, 1.399]], "Ti": [[3.988, 5.629, 8.038], [1.414, 3.715, 4.703], [4.511, 4.673, 3.056]]}}, "run_times": ["melt and quench on the learned potential PET-MAD-S 1.6 (with VASP's single points, to correct its pressure), 6 runs (97 to 100 atoms): 6,306 to 8,208 s each on 4 vCPUs (AMD EPYC).", "r²SCAN+rVV10 relaxation in VASP, 6 runs (97 to 100 atoms): 224 to 560 s each on 16 vCPUs (AMD EPYC, Intel Xeon).", "r²SCAN response to a field in VASP, 4 runs (97 to 100 atoms): 687 to 1,494 s each on 16 vCPUs (AMD EPYC, Intel Xeon).", "r²SCAN+rVV10 force constants in VASP, 4 runs (97 to 100 atoms): 517 to 817 s each on 16 vCPUs (AMD EPYC, Intel Xeon).", "r²SCAN+rVV10 elastic constants in VASP, 6 runs (97 to 100 atoms): 1,036 to 1,247 s each on 16 vCPUs (AMD EPYC, Intel Xeon).", "HSE06 levels in VASP, 4 runs (97 to 100 atoms): 128 to 271 s each on 16 vCPUs (AMD EPYC, Intel Xeon).", "r²SCAN optical spectrum in VASP, 4 runs (97 to 100 atoms): 459 to 897 s each on 16 vCPUs (AMD EPYC, Intel Xeon)."]}